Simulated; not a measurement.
{"formula": "Sr3CoRuO6", "space_group": "C2/c", "property": "altermagnetism and spin splitting", "method": {"name": "r²SCAN+U (U = 2.3 eV on Co)", "program": "dft", "known_error": "Its classing of a given order agreed with a second analysis for all 137 antiferromagnets in our tests, so it is as sure as the calculated order and structure."}, "notes": ["The remaining notes are on the crystal's structure and ground state.", "r²SCAN+U can choose the wrong magnetic order, or give one to a crystal that really has none."], "caution": "The crystal's structure or ground state is in some doubt; see the notes after the results.", "values": {"is_altermagnet": false, "largest_spin_moment_within_a_sphere_μB": 2.6, "best_other_order_less_best_altermagnet_meV_per_magnetic_atom": -11}, "structure": {"cell": {"a": 9.112, "b": 9.638, "c": 6.797, "beta": 92.64}, "sites": [["Sr", "4e", 0, 0.1148, 0.25], ["Sr", "8f", 0.1832, 0.4323, 0.3898], ["Co", "4e", 0, 0.7638, 0.25], ["Ru", "4c", 0.25, 0.25, 0], ["O", "8f", 0.0696, 0.3484, 0.0548], ["O", "8f", 0.1223, 0.0869, 0.9082], ["O", "8f", 0.2144, 0.3141, 0.7143]], "relaxed_in": "r²SCAN+U (U = 2.3 eV on Co)", "starting_structure": "a calculated one from the Materials Project"}, "ground_state": {"method": "r²SCAN+U", "program": "dft", "energy_above_hull_meV_per_atom": 0, "magnetic_order": "antiferromagnetic"}, "notes_on_the_results": {"notes": ["In the calculated order, spins are parallel out to 2.78 Å, and opposed in half of the Co–Ru pairs at 5.51 Å and in none of the Ru–Ru pairs at 5.56 Å. The real crystal's pattern can be another.", "It isn't an altermagnet, since a translation takes one spin's atoms to the other's, which makes the two spins' bands the same at every k-point. Of the orders that were searched, the best altermagnet lies 11 meV per Co or Ru atom higher. That compares the best order of each sort on the structure and k-points of the search's rougher runs, and so leaves out what each gains by relaxing.", "The remaining notes are on the crystal's structure and ground state.", "The crystal's relaxation began in space group P-1 with 22 atoms in the primitive cell, and ended within 0.03 Å of the higher symmetry of space group C2/c.", "The crystal has moments on Ru, which has no U, and in our tests on such compounds the gap in r²SCAN+U was typically a third of HSE06's.", "The ground state leaves out spin–orbit coupling, which is strong on Ru, and can change or remove the moments, and with them the order and any gap."]}}